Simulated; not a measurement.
{"formula": "Ta2Co3Zn2", "space_group": "R-3m", "property": "plasma frequency and Fermi velocity", "method": {"name": "r²SCAN", "program": "The DFT code and BoltzTraP2 26.3.1", "known_error": "In our tests on 28 metals, its plasma frequencies missed the measured ones by 13% in the median and were mostly too high, most of all in the magnets Fe and FeSn, at 1.7 and 2.6 times the measured."}, "notes": ["BoltzTraP2 interpolated the bands from 338 irreducible k-points. The sums over the Fermi surface are at 300 K, without spin–orbit coupling. The plasma frequency is Drude's, unscreened. All electrons are taken to have one mean free path λ, which isn't calculated. Correlations that make electrons heavier are left out.", "These are the figures of the magnetic order that is given, and can change much with that order.", "The remaining notes are on the crystal's structure and ground state.", "r²SCAN puts the magnetic metals Cr, Fe and Co too low in energy beside many of their compounds, so one that has been made can seem unstable, most of all where that element is among its competing phases.", "r²SCAN can give a metal moments that are too large, or that the real one lacks, and can choose the wrong order."], "values": {"plasma_frequency_eV": 2.65, "rms_fermi_velocity_1e5_m_per_s": 3.32, "resistivity_times_mean_free_path_1e-16_ohm_m2": 24.0, "lowest_plasma_frequency_eV": 2.31, "highest_plasma_frequency_eV": 2.81, "resistivity_times_mean_free_path_along_best_axis_1e-16_ohm_m2": 21.0, "resistivity_times_mean_free_path_along_worst_axis_1e-16_ohm_m2": 33.3}, "structure": {"cell": {"a": 4.214, "c": 19.042}, "sites": [["Ta", "6c", 0, 0, 0.3869], ["Co", "3a", 0, 0, 0], ["Co", "6c", 0, 0, 0.2596], ["Zn", "6c", 0, 0, 0.1325]], "relaxed_in": "r²SCAN", "starting_structure": "a calculated one from the Alexandria database"}, "ground_state": {"method": "r²SCAN", "program": "dft", "energy_above_hull_meV_per_atom": 123, "magnetic_order": "antiferromagnetic"}, "notes_on_the_results": {"notes": ["The plasma frequency is 2.81 eV in the ab plane and 2.31 along c, with a root mean square of 2.65. On their own k-mesh, these sums have 0.34 states per eV and atom at the Fermi level.", "The resistivity times λ is 21.0 × 10⁻¹⁶ Ω m² in the ab plane and 33.3 along c, with a harmonic mean of 24.0."]}, "run_times": {"this_property": ["r²SCAN single point with band energies, 5 runs (14 atoms, 432 k-points, spin-polarised): from 16 s (bands at 49 k-points) to 66 s (bands at 320 k-points) on 16 vCPUs (AMD EPYC), summing to 3.4 min.", "BoltzTraP2, band interpolation and Boltzmann transport, 3 runs (14 atoms, 10 bands): from 4 s (49 irreducible k-points) to 6 s (338 irreducible k-points) on 4 vCPUs (AMD EPYC), summing to 15 s.", "Together these used 55 vCPU-minutes."]}}